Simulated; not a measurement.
{"formula": "La6IrZn5", "space_group": "Cmmm", "property": "Bader charges", "method": {"name": "r²SCAN, with Bader's analysis of the density", "program": "our DFT code", "known_error": "In our tests on over 100 crystals, our DFT code's and VASP's mean charges of an element differed by 0.01 e in the median, and by about 0.3 e at most, in perchlorates, where our DFT code's match a calculation with all the electrons."}, "notes": ["Sites are numbered by element in the order of the structure's list, and are given only where an element's atoms differ by 0.05 e or more.", "A Bader charge is not an oxidation state: in a salt it's usually smaller, and in an alloy it also counts how the atoms share the space.", "Our own script averages the atoms' charges, and gives any maximum of the density on a bond between two like atoms of a non-metal or metalloid to those atoms.", "Electrons between the atoms, as in an electride, count as an atom's unless the density has a maximum there.", "The values leave out spin–orbit coupling."], "values": {"mean_charges_e": {"La": 1.21, "Ir": -2.09, "Zn": -1.03}, "charges_of_unlike_sites_e": {"Zn1": -1.08, "Zn2": -1.0, "Zn3": -1.04}, "mean_basin_volumes_Å3": {"La": 24.4, "Ir": 31.8, "Zn": 26.3}}, "structure": {"cell": {"a": 5.262, "b": 15.806, "c": 7.45}, "sites": [["La", "4k", 0, 0, 0.2364], ["La", "8n", 0, 0.3429, 0.2431], ["Ir", "2b", 0.5, 0, 0], ["Zn", "2c", 0.5, 0, 0.5], ["Zn", "4i", 0, 0.1807, 0], ["Zn", "4j", 0, 0.1753, 0.5]], "relaxed_in": "r²SCAN", "starting_structure": "a calculated one from the Alexandria database"}, "ground_state": {"method": "r²SCAN", "program": "our DFT code", "energy_above_hull_meV_per_atom": 29, "magnetic_order": "none"}, "repeats": [{"of": "Bader's analysis", "report": ["The program critic2 divided VASP's r²SCAN density of our DFT code's structure among the atoms by Bader's method.", "Bader charges, in e, as each element's mean: La +1.20, Ir −2.08 and Zn −1.02.", "Where an element's atoms differ, their charges by site are: Zn1 −1.07, Zn2 −0.99 and Zn3 −1.03."]}], "run_times": {"this_property": ["Our DFT code, r²SCAN single point with Bader charges (12 atoms, 320 k-points): 18 s on 16 vCPUs (AMD EPYC)."]}}